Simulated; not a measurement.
{"property": "core-level binding energies and their shifts (XPS)", "surface": "bare diamond(100), with symmetric dimers (2×1)", "species": "Hf(NMe2)4 (tetrakis(dimethylamido)hafnium), after a reaction on the surface. It is split into C8H23HfN4 (bonded to the surface's C) and H (bonded to the surface's C). Within the adsorbate 1 C–H bond opened.", "structure_from": "r²SCAN+rVV10 in our DFT code relaxed it, after a search with a learned potential. That search was for the whole adsorbate and met this product on the way, so other products may lie lower, and the barrier to it wasn't calculated. In that functional it lies at -6.55 eV from the clean slab and the free adsorbate.", "series": ["Core levels of the products of the adsorption of Hf(NMe2)4 on the bare (100) faces of group IV, changing the crystal"], "slab": "The slab was cut from the bulk crystal, with 8 atomic layers and a back of H-ended dimers. The lowest 3 layers and their H are held. Here its cell has 136 C, 40 H, Hf and 4 N in all, on 1.01 nm², which makes 0.99 of the added species per nm².", "definition": "A binding energy is the energy that takes one electron out of that atom's core shell, with the other electrons relaxed and the nuclei held, as in the main line of an X-ray photoelectron spectrum (XPS). It counts from the clean face's vacuum level, with the substrate's own lines held where they are on the clean face, as spectra are aligned in practice. A measured spectrum counts from the sample's Fermi level, and so lies several eV lower, so it's the distances between the lines here, the substrate's included, that compare with one. A shift is this line less the other, so that a positive one is a higher binding energy. Its initial-state part is the change in the depth of the shell's Kohn–Sham level without a hole, and its final-state part is the rest, which is negative where the hole is better screened. Satellites, multiplets and vibrations are left out.", "method": "Plane-wave PAW DFT in VASP 6.6.1, in r²SCAN, HSE06 and PBEsol, all on that one structure, with a cutoff of 450 eV, real-space projectors, Gaussian smearing of 0.05 eV, a shifted 2×2 mesh, and the Coulomb kernel cut off across the vacuum. The PAW files are C, H, Hf_sv_GW and N_GW. Each energy is the difference of two self-consistent total energies, with and without the hole (ΔSCF). The hole is spherical and has no spin, and the rest of the core is frozen. The runs have no spin. The electron leaves the slab. Our own classical correction turns the thin slab, with a hole in every cell, into a thick solid with one hole. It treats the hole as a charge in a layered dielectric (after Komsa and Pasquarello, Phys. Rev. Lett. 110, 095505, 2013), whose permittivity is the slab's own answer to a field in r²SCAN. With a hole the bands' fillings are held, with few or no empty bands, so VASP's warnings of too few bands and of their order are expected. The energy is minimised until a step gains under 3 meV, or for at most 16 steps (twice, if those still gain over 30), in PBEsol from the ground state's orbitals, and then in each other functional from the last one's. That aims at the state which grows out of the ground state, though where the hole pulls an empty level down, electrons can drift into it. HSE06 took one point of that mesh, plus r²SCAN's change from there to the whole mesh. Charges are Bader's, from critic2, and count the hole's own. They're only a rough guide to a shift, since a hole makes its atom's basin swell, and the border between two atoms of one element moves easily. So a species' gain of Bader electrons overstates what the hole draws from the slab, most of all where its atom is bonded to the surface. A bond here is a distance within about 0.4 Å of the sum of two covalent radii.", "scale": "The calculation gives only differences, so each functional is made to match one measured line of each element, which no shift depends on: Hf 4f7/2 at 14.2 eV from the Fermi level in hafnium (as given by the X-Ray Data Booklet), with HSE06 made to match r²SCAN on HfCl4 gas instead; N 1s at 405.52 eV in NH3 gas (as given by Jana and Herbert, 2023); C 1s at 290.84 eV in CH4 gas (as given by Wang and Chong, 2025). ", "known_errors": "Our lab check was on bare and ended faces of Si, Ge, diamond and SiC, small organic molecules on Si and Ge, and bare III–V faces. r²SCAN missed 31 measured shifts between two lines of one element in one sample by 0.12 eV on average, or 25% of their mean size (HSE06 by 0.12 eV and PBEsol by 0.14 eV), and by 0.6 at most, and had the right sign in 24 of the 25 of 0.2 eV or more. It missed 6 distances between lines of unlike elements by 0.17 eV on average, or 0.06% (HSE06 by 0.16 eV and PBEsol by 0.24 eV), and by 0.3 at most. In a change of those from one species or surface to another it missed by 0.23 eV, or 25% of the changes' mean size. That met our own marks. It had no case like this one, with such a species on this sort of substrate, so these values' errors may be larger. A transition metal's own line in a compound is less sure: r²SCAN missed 6 measured shifts of Ti, Cr, Fe and Co between gases by 0.45 eV on average, or 18% (HSE06 by 0.30 eV). The scale of Hf is set in a metallic crystal, and carries over to other materials less well. On such scales r²SCAN's binding energies of gases were off from measurements by -0.1 to +0.1 eV for Sn, -1.2 to -0.3 eV for Ti, -1.1 to -0.3 eV for Cr, +0.3 to +0.4 eV for Fe and +0.2 to +0.9 eV for Co (at most 0.3%), and no other element was tested. A distance between such a line and another element's has that error too, and shifts between like compounds should be surer. On the molecules by which we chose the PAW files, r²SCAN's shifts differed on average from those of all-electron PySCF, whose whole core relaxes, by 0.04 eV for Hf (2%; 3 molecules; 0.25 eV in the final-state part alone), 0.04 eV for N (1%; 8 molecules; 0.02 eV in the final-state part alone) and 0.05 eV for C (1%; 10 molecules; 0.03 eV in the final-state part alone). In tests on a few insulators and semiconductors, a line moved by 0.03 eV on average and 0.16 at most with the holes twice as far apart, at the same coverage (21 holes, in PBEsol); by 0.03 eV on average and 0.10 at most with a thicker slab (9 holes, in PBEsol); by 0.01 eV on average and 0.08 at most with a finer k-mesh (15 holes, in PBEsol); by 0.03 eV on average and 0.13 at most with a cutoff of 600 eV and exact projectors (9 holes, in r²SCAN). No shift of a surface species from a free molecule was checked against measurements, and such a one also has the error of the face's vacuum level. The lines are for this coverage, and include the field of the species in the other cells. In three PBEsol tests outside metals, a quarter of the coverage moved a line by 0.14 to 0.37 eV, or 14 to 27% of the species' change to the vacuum level. A line also depends on its structure: bonds 0.02 Å shorter moved one molecule's Hf 4f by 0.22 eV.", "substrate": {"about": "Its own lines are of a hole on one atom near the clean slab's middle, which is only 3 Å under its outermost atoms, moved by their initial-state shifts to the mean of that element's atoms there.", "binding_energy_eV": {"C 1s": {"r²SCAN": 290.95, "HSE06": 291.0, "PBEsol": 291.06}}, "standard_deviation_of_those_atoms'_levels_in_r²SCAN_eV": {"C": 0.3}, "electronic_permittivity_in_the_slab's_middle_in_r²SCAN": 6.2, "change_of_the_vacuum_level_from_the_clean_face's_in_r²SCAN_eV": -1.22}, "lines": [{"line": "Hf 4f7/2", "atom": "Hf1", "which_is": "Hf in C8H23HfN4, bonded to 4 N, and to C of the surface", "atoms_like_it_with_itself": 1, "bond_lengths_ang": {"N": [2.03, 2.05, 2.07, 2.58], "surface C": [2.32]}, "height_over_the_clean_face's_outermost_heavy_atom_ang": 2.4, "binding_energy_eV": {"r²SCAN": 20.65, "HSE06": 20.58, "PBEsol": 20.36}, "shifts": [{"from": "free Hf(NMe2)4's Hf bonded to 4 N", "eV": {"r²SCAN": 0.46, "HSE06": 0.39, "PBEsol": 0.44}, "initial-state_part_in_r²SCAN_eV": 1.66, "final-state_part_in_r²SCAN_eV": -1.2}], "in_r²SCAN": {"bader_charge_without_and_with_the_hole_e": [2.32, 2.27], "species'_gain_of_bader_electrons_with_the_hole": 0.36, "correction_for_the_hole's_images_already_included_eV": 3.15}}, {"line": "N 1s", "atom": "N2", "which_is": "N in C8H23HfN4, bonded to 2 C and Hf, and to C of the surface", "atoms_like_it_with_itself": 1, "bond_lengths_ang": {"C": [1.46, 1.52], "Hf": [2.58], "surface C": [1.51]}, "height_over_the_clean_face's_outermost_heavy_atom_ang": 1.5, "binding_energy_eV": {"r²SCAN": 404.84, "HSE06": 404.89, "PBEsol": 404.95}, "shifts": [{"from": "free Hf(NMe2)4's N bonded to 2 C and Hf", "eV": {"r²SCAN": 1.88, "HSE06": 1.89, "PBEsol": 1.82}, "initial-state_part_in_r²SCAN_eV": 3.12, "final-state_part_in_r²SCAN_eV": -1.24}], "in_r²SCAN": {"bader_charge_without_and_with_the_hole_e": [-1.1, -1.11], "species'_gain_of_bader_electrons_with_the_hole": 0.48, "correction_for_the_hole's_images_already_included_eV": 2.96}}, {"line": "C 1s", "atom": "C3", "which_is": "C in C8H23HfN4, bonded to 2 H and N, and to C of the surface", "atoms_like_it_with_itself": 1, "bond_lengths_ang": {"H": [1.09, 1.1], "N": [1.52], "surface C": [1.53]}, "height_over_the_clean_face's_outermost_heavy_atom_ang": 1.5, "binding_energy_eV": {"r²SCAN": 291.18, "HSE06": 291.22, "PBEsol": 291.17}, "shifts": [{"from": "the substrate's own line", "eV": {"r²SCAN": 0.23, "HSE06": 0.22, "PBEsol": 0.1}, "initial-state_part_in_r²SCAN_eV": -0.29, "final-state_part_in_r²SCAN_eV": 0.52}, {"from": "free Hf(NMe2)4's C bonded to 3 H and N (the mean of 8 such atoms, at 290.92 eV in r²SCAN, which lie from 290.85 to 290.98)", "eV": {"r²SCAN": 0.27, "HSE06": 0.28, "PBEsol": 0.28}, "initial-state_part_in_r²SCAN_eV": 2.02, "final-state_part_in_r²SCAN_eV": -1.75}], "in_r²SCAN": {"bader_charge_without_and_with_the_hole_e": [0.25, -0.77], "species'_gain_of_bader_electrons_with_the_hole": 0.66, "correction_for_the_hole's_images_already_included_eV": 2.95}}, {"line": "N 1s", "atom": "N4", "which_is": "N in C8H23HfN4, bonded to 2 C and Hf", "atoms_like_it_with_itself": 2, "bond_lengths_ang": {"C": [1.45, 1.46], "Hf": [2.07]}, "height_over_the_clean_face's_outermost_heavy_atom_ang": 2.6, "binding_energy_eV": {"r²SCAN": 402.71, "HSE06": 402.69, "PBEsol": 402.89}, "shifts": [{"from": "free Hf(NMe2)4's N bonded to 2 C and Hf", "eV": {"r²SCAN": -0.25, "HSE06": -0.31, "PBEsol": -0.24}, "initial-state_part_in_r²SCAN_eV": 1.08, "final-state_part_in_r²SCAN_eV": -1.33}], "in_r²SCAN": {"bader_charge_without_and_with_the_hole_e": [-1.27, -1.2], "species'_gain_of_bader_electrons_with_the_hole": 0.21, "correction_for_the_hole's_images_already_included_eV": 3.15}}, {"line": "N 1s", "atom": "N5", "which_is": "N in C8H23HfN4, bonded to 2 C and Hf", "atoms_like_it_with_itself": 1, "bond_lengths_ang": {"C": [1.45, 1.45], "Hf": [2.03]}, "height_over_the_clean_face's_outermost_heavy_atom_ang": 3.4, "binding_energy_eV": {"r²SCAN": 403.35, "HSE06": 403.31, "PBEsol": 403.52}, "shifts": [{"from": "free Hf(NMe2)4's N bonded to 2 C and Hf", "eV": {"r²SCAN": 0.39, "HSE06": 0.31, "PBEsol": 0.4}, "initial-state_part_in_r²SCAN_eV": 1.47, "final-state_part_in_r²SCAN_eV": -1.08}], "in_r²SCAN": {"bader_charge_without_and_with_the_hole_e": [-1.28, -1.21], "species'_gain_of_bader_electrons_with_the_hole": 0.23, "correction_for_the_hole's_images_already_included_eV": 3.26}}, {"line": "C 1s", "atom": "C6", "which_is": "C in C8H23HfN4, bonded to 3 H and N", "atoms_like_it_with_itself": 7, "bond_lengths_ang": {"H": [1.1, 1.1, 1.1], "N": [1.45]}, "height_over_the_clean_face's_outermost_heavy_atom_ang": 4.9, "binding_energy_eV": {"r²SCAN": 291.06, "HSE06": 291.02, "PBEsol": 291.04}, "shifts": [{"from": "the substrate's own line", "eV": {"r²SCAN": 0.11, "HSE06": 0.02, "PBEsol": -0.02}, "initial-state_part_in_r²SCAN_eV": -1.06, "final-state_part_in_r²SCAN_eV": 1.17}, {"from": "free Hf(NMe2)4's C bonded to 3 H and N (the mean of 8 such atoms, at 290.92 eV in r²SCAN, which lie from 290.85 to 290.98)", "eV": {"r²SCAN": 0.15, "HSE06": 0.09, "PBEsol": 0.15}, "initial-state_part_in_r²SCAN_eV": 1.25, "final-state_part_in_r²SCAN_eV": -1.1}], "in_r²SCAN": {"bader_charge_without_and_with_the_hole_e": [0.47, -0.76], "species'_gain_of_bader_electrons_with_the_hole": 0.25, "range_of_the_like_atoms'_initial-state_shifts_from_this_one_eV": [-0.44, 0.17], "correction_for_the_hole's_images_already_included_eV": 3.49}}, {"line": "C 1s", "atom": "C7", "which_is": "surface C bonded to 3 C, and to N of the species", "atoms_like_it_with_itself": 1, "bond_lengths_ang": {"C": [1.52, 1.55, 1.63], "species N": [1.51]}, "height_over_the_clean_face's_outermost_heavy_atom_ang": 0.1, "binding_energy_eV": {"r²SCAN": 291.11, "HSE06": 291.23, "PBEsol": 291.21}, "shifts": [{"from": "the substrate's own line", "eV": {"r²SCAN": 0.16, "HSE06": 0.23, "PBEsol": 0.15}, "initial-state_part_in_r²SCAN_eV": 0.32, "final-state_part_in_r²SCAN_eV": -0.16}], "in_r²SCAN": {"bader_charge_without_and_with_the_hole_e": [0.28, -0.65], "correction_for_the_hole's_images_already_included_eV": 2.84}}, {"line": "C 1s", "atom": "C8", "which_is": "surface C bonded to H and 3 C", "atoms_like_it_with_itself": 1, "bond_lengths_ang": {"H": [1.09], "C": [1.53, 1.53, 1.61]}, "height_over_the_clean_face's_outermost_heavy_atom_ang": 0.1, "binding_energy_eV": {"r²SCAN": 290.25, "HSE06": 290.33, "PBEsol": 290.32}, "shifts": [{"from": "the substrate's own line", "eV": {"r²SCAN": -0.7, "HSE06": -0.67, "PBEsol": -0.74}, "initial-state_part_in_r²SCAN_eV": -0.81, "final-state_part_in_r²SCAN_eV": 0.11}], "in_r²SCAN": {"bader_charge_without_and_with_the_hole_e": [0.02, -0.99], "correction_for_the_hole's_images_already_included_eV": 2.82}}, {"line": "C 1s", "atom": "C9", "which_is": "surface C bonded to 3 C, and to Hf of the species", "atoms_like_it_with_itself": 1, "bond_lengths_ang": {"C": [1.53, 1.54, 1.63], "species Hf": [2.32]}, "height_over_the_clean_face's_outermost_heavy_atom_ang": 0.1, "binding_energy_eV": {"r²SCAN": 288.82, "HSE06": 288.92, "PBEsol": 289.01}, "shifts": [{"from": "the substrate's own line", "eV": {"r²SCAN": -2.13, "HSE06": -2.07, "PBEsol": -2.05}, "initial-state_part_in_r²SCAN_eV": -1.83, "final-state_part_in_r²SCAN_eV": -0.3}], "in_r²SCAN": {"bader_charge_without_and_with_the_hole_e": [-0.37, -1.01], "correction_for_the_hole's_images_already_included_eV": 2.86}}, {"line": "C 1s", "atom": "C10", "which_is": "surface C bonded to 3 C, and to C of the species", "atoms_like_it_with_itself": 1, "bond_lengths_ang": {"C": [1.53, 1.56, 1.61], "species C": [1.53]}, "height_over_the_clean_face's_outermost_heavy_atom_ang": 0.1, "binding_energy_eV": {"r²SCAN": 290.73, "HSE06": 290.83, "PBEsol": 290.84}, "shifts": [{"from": "the substrate's own line", "eV": {"r²SCAN": -0.22, "HSE06": -0.17, "PBEsol": -0.22}, "initial-state_part_in_r²SCAN_eV": -0.23, "final-state_part_in_r²SCAN_eV": 0.01}], "in_r²SCAN": {"bader_charge_without_and_with_the_hole_e": [0.03, -0.93], "correction_for_the_hole's_images_already_included_eV": 2.82}}], "agreement_of_the_functionals": {"shifts_whose_sign_they_agree_on": 10, "shifts_whose_sign_they_disagree_on": 0, "other_shifts_within_0.1_eV_of_zero_in_one_or_more": 2, "their_mean_span": "0.08 eV, or 13% of the shifts' mean size"}, "clean_face's_top_atoms'_binding_energies_in_r²SCAN_eV": ["C bonded to 3 C, 0.0 Å deep: 289.79", "C bonded to 4 C, 0.7 Å deep: 290.90", "C bonded to 4 C, 1.7 Å deep: 290.50", "C bonded to 4 C, 1.5 Å deep: 291.21"], "structure": {"about": "In Å, with z along the outward normal. The atoms with lines are numbered, and the rest of the species and the slab's nearest atoms follow.", "cell_ang": [[10.062, 0.0, 0.0], [0.0, 10.062, 0.0], [0.0, 0.0, 23.0]], "atoms": ["Hf1 0.00 0.00 0.00", "N2 0.89 2.25 -0.89", "C3 2.40 2.41 -0.92", "N4 -1.10 -1.74 0.23", "N5 1.75 -0.38 0.97", "C6 -1.17 0.65 2.51", "C7 0.48 1.84 -2.28", "C8 2.90 0.24 -2.32", "C9 0.42 0.21 -2.28", "C10 2.85 1.85 -2.27", "C -2.37 2.06 1.02", "N -1.26 1.15 1.14", "H -3.29 1.61 1.41", "H -2.20 3.00 1.57", "H -2.55 2.32 -0.03", "H -0.87 1.45 3.21", "H -0.42 -0.15 2.59", "H -2.13 0.24 2.85", "C -0.62 -3.01 0.72", "C -2.54 -1.67 0.42", "H -1.10 -3.86 0.20", "H 0.46 -3.12 0.58", "H -0.84 -3.13 1.80", "H -2.95 -0.73 0.03", "H -2.81 -1.74 1.49", "H -3.06 -2.49 -0.09", "C 0.26 3.41 -0.26", "H -0.81 3.42 -0.49", "H 0.69 4.36 -0.59", "H 0.36 3.33 0.83", "H 2.84 1.88 -0.07", "H 2.64 3.48 -0.84", "C 2.25 0.37 2.10", "C 2.57 -1.54 0.69", "H 1.64 1.26 2.27", "H 2.23 -0.23 3.03", "H 3.28 0.69 1.94", "H 2.22 -2.08 -0.19", "H 3.62 -1.26 0.49", "H 2.58 -2.25 1.53", "H 2.90 -0.19 -1.32", "C 1.66 2.20 -3.17", "C -0.82 -0.09 -3.11", "C 1.66 -0.11 -3.13", "C 4.16 -0.09 -3.11", "C -0.81 2.25 -3.04", "C 4.14 2.25 -3.05", "C 0.41 5.42 -2.44", "C 1.66 1.07 -4.14", "C 4.15 1.10 -4.12", "C -0.81 1.10 -4.12", "C -2.09 1.75 -2.40", "C 2.92 5.41 -2.43", "C -2.09 0.37 -2.43", "C 5.43 0.38 -2.43", "C 5.42 1.75 -2.39", "C 2.92 6.79 -2.42", "C 1.67 -1.46 -3.91", "C -2.10 -3.28 -2.42", "C -0.85 -1.45 -3.90", "C 1.67 3.56 -3.92", "C 4.18 -1.45 -3.90", "C 4.17 3.57 -3.88", "C -0.84 3.58 -3.88"]}, "run_times": ["the ground state of a slab in VASP, in PBEsol and then r²SCAN, with its answer to a field (181 atoms): 762 s on 16 vCPUs (AMD EPYC).", "the ground state of a slab in VASP, in PBEsol and then r²SCAN and then HSE06 (181 atoms): 1,522 s on 16 vCPUs (Intel Xeon).", "a core hole of a slab in VASP, in PBEsol and then r²SCAN, 10 runs (181 atoms): 305 to 583 s each on 16 vCPUs (AMD EPYC, Intel Xeon).", "a core hole of a slab in VASP, in PBEsol and then r²SCAN and then HSE06, 10 runs (181 atoms): 912 to 1,534 s each on 16 vCPUs (AMD EPYC, Intel Xeon)."]}